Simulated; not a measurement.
{"formula": "La12SnSi5", "space_group": "Immm", "property": "plasma frequency and Fermi velocity", "method": {"name": "r²SCAN", "program": "The DFT code and BoltzTraP2 26.3.1", "known_error": "In our tests on 28 metals, its plasma frequencies missed the measured ones by 13% in the median and were mostly too high, most of all in the magnets Fe and FeSn, at 1.7 and 2.6 times the measured."}, "notes": ["BoltzTraP2 interpolated the bands from 476 irreducible k-points. The sums over the Fermi surface are at 300 K, without spin–orbit coupling. The plasma frequency is Drude's, unscreened. All electrons are taken to have one mean free path λ, which isn't calculated. Correlations that make electrons heavier are left out.", "These are the figures of the magnetic order that is given, and can change much with that order."], "caution": "The crystal's structure or ground state is in some doubt; see the notes after the results.", "structure": {"cell": {"a": 9.837, "b": 10.24, "c": 10.957}, "sites": [["La", "8l", 0, 0.1989, 0.2725], ["La", "8m", 0.2914, 0, 0.1816], ["La", "8n", 0.2337, 0.3165, 0], ["Sn", "2a", 0, 0, 0], ["Si", "2c", 0.5, 0.5, 0], ["Si", "4h", 0, 0.382, 0.5], ["Si", "4j", 0.5, 0, 0.3909]], "relaxed_in": "r²SCAN", "starting_structure": "a calculated one from the Alexandria database"}, "values": {"plasma_frequency_eV": 1.06, "rms_fermi_velocity_1e5_m_per_s": 1.39, "resistivity_times_mean_free_path_1e-16_ohm_m2": 66.9, "lowest_plasma_frequency_eV": 1.0, "highest_plasma_frequency_eV": 1.14, "resistivity_times_mean_free_path_along_best_axis_1e-16_ohm_m2": 59.8, "resistivity_times_mean_free_path_along_worst_axis_1e-16_ohm_m2": 72.0}, "ground_state": {"method": "r²SCAN", "program": "dft", "energy_above_hull_meV_per_atom": 21, "magnetic_order": "antiferromagnetic", "kind_of_order_is_decided_in_this_method": false}, "notes_on_the_results": {"notes": ["The plasma frequency is 1.14 eV along b, 1.03 along c and 1.00 along a, with a root mean square of 1.06. On their own k-mesh, these sums have 0.68 states per eV and atom at the Fermi level.", "The resistivity times λ is 59.8 × 10⁻¹⁶ Ω m² along b, 70.1 along a and 72.0 along c, with a harmonic mean of 66.9.", "The remaining notes are on the crystal's structure and ground state.", "The magnetic order is undecided, since the lowest states are too close to rank with confidence. Only some starts reach its moments, and DFT often gives such a metal moments that the real one lacks, so this one's may not be real."]}, "run_times": {"this_property": ["r²SCAN single point with band energies, 7 runs (18 atoms, 192 k-points, spin-polarised): from 2.4 min (bands at 38 k-points) to 7.2 min (bands at 476 k-points) on 16 vCPUs (AMD EPYC), summing to 36 min.", "BoltzTraP2, band interpolation and Boltzmann transport, 4 runs (18 atoms, 22 bands): from 3 s (38 irreducible k-points) to 5 s (476 irreducible k-points) on 4 vCPUs (AMD EPYC), summing to 15 s.", "Together these used 9.6 vCPU-hours."]}}